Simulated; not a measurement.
{"subject": "A step of wet etching: the Si–N bond of Si(NH₂)(OH)₂–NH₂, attacked in water by HF₂⁻ with NH₄⁺, with 3 further water molecules", "context": "The cluster is a free molecule that stands for one site of silicon nitride, with no lattice to hold it. The etchant is met in buffered HF. Clusters and etchants are crossed systematically, so this needn't be a workable etch, and one step's rate isn't a film's etch rate.", "cluster_smiles": "N[Si:1](O)(O)[NH2:2]", "etchant_smiles": "[F-:3].F.[NH4+]", "numbered_atoms": "1 is the centre, 2 leaves it, and 3 or an atom like it attacks. Protons on N, O, S and halogens are free to move, so the names are of the starting forms.", "total_charge": 0, "method": {"search": "A learned potential (OrbMol-v2), with a correction for the solvent that we fitted to DFT, searched at random for the complexes, intermediates and saddles, with protons passing directly or by way of the other molecules. It kept only paths on which the named etchant breaks the named bond, though a water may bind the centre too, and which leave the cluster's other bonds whole. So an attack by another of the molecules, on another bond or on a capping group may be faster. Most of that search ran on a quicker network that we taught to copy the potential, which then refined the lowest. All structures are closed shells, so no path by way of radicals, or of the solid's own electrons and holes, was searched.", "structures_and_vibrations": "B3LYP-D4 in PySCF, in a C-PCM continuum of water with SMD's radii (but at least 2 Å for metals), then converged the lowest candidates, followed each saddle downhill to both its ends by relaxations in short steps, and gave the vibrations, by differences of its forces. Its basis is def2-SVP on H to F, and def2-TZVP on heavier atoms without the main groups' f functions, with diffuse functions on N, chalcogens and halogens. Every structure, vibration and energy here is from DFT or beyond. ", "energies": "Final energies are single points by PySCF, in the def2-TZVPD basis with density fitting, in SMD's continuum of water at 25 °C, with SMD18's radii for Br and I and at least 2 Å for each metal. Elements past Kr have def2's scalar-relativistic core potentials, and there is no other relativity, no spin–orbit coupling and no counterpoise correction. The second continuum is C-PCM, with 1.2 times the van der Waals radii (1.32 Å for H, and at least 2.4 Å for metals) and no surface tensions. The values in a vacuum are on the same structures. There most ions with two or more negative charges don't bind their last electrons, which only the basis holds in. CCSD(T) is a composite estimate of its basis limit in a vacuum, with ωB97M-V's solvation energy added: Hartree–Fock in quadruple zeta, MP2's correlation extrapolated from triple and quadruple zeta (both by PySCF), and Psi4's DLPNO-CCSD(T) less its local MP2 in triple zeta, with its normal cut-offs, but for a tight one on pairs and looser ones on triples. The bases are jun-cc-pV(n+d)Z for H, B to F and Al to Cl, cc-pwCVnZ for the d block, and aug-cc-pwCVnZ less its highest diffuse shell for the heavier p block, with core potentials from Cu on. The d block's outer cores and the heavier p block's d shells are correlated, and other cores are frozen. On 14 small reactions of ours, the local approximation was 0.014 eV (0.6% of their mean size) from canonical CCSD(T) on average, and at most 0.04 eV (3%), and bound every complex a little too weakly.", "charges_and_bond_orders": "Charges, Wiberg's bond orders (both in intrinsic atomic orbitals) and frontier levels are ωB97M-V's in SMD. Atoms are numbered by their lines in that point's own structure, and angles are in degrees.", "free_energies": "A free energy adds to each method's energy the zero-point and thermal terms of a rigid rotor and harmonic oscillator, with Grimme's free-rotor entropy for soft modes, at 1 mol/L. Each state is the lowest arrangement that was found for it, with no symmetry number or entropy of conformers, so values are for one bond. Changes of conformer and of hydrogen bonds, the moves of protons away from an intermediate's centre or within the reactants' and products' complexes, and a metal's uptake of water are all taken to be fast.", "barriers_and_rates": "The barrier is the largest rise in free energy along the path, from the separate reactants, their complex, or any intermediate that is reached before that rise's top. B3LYP-D4, with estimated thermal terms, judges which minima off the path are so reached. But where such a minimum seemed deep enough to raise the barrier, and its way in lay within about 30 kJ/mol of that top, ωB97M-V at 25 °C settles it for all methods. Every method's barrier is along the path that is lowest by ωB97M-V, which needn't be its own lowest. Rates are Eyring's, with no tunnelling or recrossing. The continuum is that of pure water at 25 °C at every temperature, which is a rough stand-in for a hot or concentrated bath, and its own entropy is counted in the energy. Bringing molecules together costs a gas's entropy here, so a barrier from the separate reactants probably grows too fast with temperature, by roughly 15 kJ/mol in 100 K, and these rates give no reliable activation energy."}, "known_errors": "These calculations missed their check against measurements, in every method. On 31 measured rates of molecules in water, ωB97M-V's barriers are 13 kJ/mol (17%) off on average, which is over a hundredfold in rate. It orders 49 of 53 clearly different pairs of molecules' rates rightly, but its differences are about as far off as the measured ones are large. Against 19 etch rates of Si, Ge and their compounds, each taken as one site's barrier, it's 27 kJ/mol (30%) off, and orders only 16 of 21 clear pairs rightly, so it doesn't predict selectivities. Its 22 activation energies are 30 kJ/mol (51%) too low on average. No molecule tested an oxidation, fluoride's attack on Si, or any bond of Si or Ge but Si–O, and nothing tested HfO₂, ZrO₂, a low-k film or any III–V compound but AlN. For Si–N bonds, ωB97M-V's barriers are 38 kJ/mol (40%) too low on average against six etch rates of silicon nitride, and they wrongly make it faster than silica in dilute HF. In our own tests, three new searches in place of the one, with an earlier and less thorough way of following them up, moved 102 barriers by 4 kJ/mol (6%) on average, 13 of them by over 10, and by at most 26. Converging and vibrating the structures again in a triple-zeta basis on every atom moved 21 smaller cases' barriers by 1.2 kJ/mol (1.4%) on average, and by at most 4. The forces leave out the grid's response. Adding it, on a finer grid, moved 34 structures' free energies by 0.3 kJ/mol on average (0.4% of a typical barrier), and by at most 3.", "separate_reactants": {"about": "The zero of every level is the cluster alone at 1 mol/L, and the etchant together with its waters at 1 mol/L, each in the continuum. That leaves out the coming together of HF₂⁻ and NH₄⁺ from a dilute bath, whose free energy is +11 kJ/mol by ωB97M-V at 1 mol/L, from three waters round each.", "cluster": {"centre": "Si2", "centre's_charge": 1.85, "centre's_neighbours": [{"atoms": "Si2–N3", "group": "NH₂, which leaves", "length_ang": 1.702, "bond_order": 0.83, "charge": -1.07, "hydrogen_bonds_accepted": 0}, {"atoms": "Si2–N1", "group": "NH₂", "length_ang": 1.699, "bond_order": 0.83, "charge": -1.06, "hydrogen_bonds_accepted": 0, "angle_from_the_leaving_atom": 107}, {"atoms": "Si2–O4", "group": "OH", "length_ang": 1.661, "bond_order": 0.71, "charge": -0.93, "hydrogen_bonds_accepted": 0, "angle_from_the_leaving_atom": 106}, {"atoms": "Si2–O5", "group": "OH", "length_ang": 1.656, "bond_order": 0.71, "charge": -0.93, "hydrogen_bonds_accepted": 0, "angle_from_the_leaving_atom": 119}], "highest_filled_eV": -9.861, "lowest_empty_eV": 0.706}, "etchant_with_its_waters": {"molecules": "HF₂⁻ + NH₄⁺ + 3 H₂O", "highest_filled_eV": -11.541}}, "mechanism": "associative: the centre takes a new group, and the bond breaks afterwards", "lowest_path_found": [{"point": "the reactants' complex", "molecules": "SiH₇N₂O₂⁺ + 2 F⁻ + NH₄⁺ + 3 H₂O", "free_energy_at_25_C_kJ_per_mol": {"ωB97M-V": 3.4, "PBE0-D3(BJ)": -7.4, "r²SCAN-D4": -11.8, "LC-ωPBE-D3(BJ)": 0.1, "ωB97M-V in C-PCM": 5.4}, "energy_without_thermal_terms_by_ωB97M-V_kJ_per_mol": -71.2, "centre": "Si2", "centre's_charge": 1.88, "centre's_neighbours": [{"atoms": "Si2–N5", "group": "NH₃, which leaves", "length_ang": 1.844, "bond_order": 0.52, "charge": -0.82, "hydrogen_bonds_accepted": 0}, {"atoms": "Si2–N1", "group": "NH₂", "length_ang": 1.684, "bond_order": 0.86, "charge": -1.06, "hydrogen_bonds_accepted": 0, "angle_from_the_leaving_atom": 111}, {"atoms": "Si2–O3", "group": "OH", "length_ang": 1.613, "bond_order": 0.82, "charge": -0.94, "hydrogen_bonds_accepted": 1, "angle_from_the_leaving_atom": 105}, {"atoms": "Si2–O4", "group": "OH", "length_ang": 1.617, "bond_order": 0.82, "charge": -0.95, "hydrogen_bonds_accepted": 0, "angle_from_the_leaving_atom": 105}]}, {"point": "saddle 1", "what": "Between the two ends of its descents, Si2–F6 forms.", "unstable_mode_per_cm": "103i", "that_mode_mostly_changes": ["Si2–F6"], "free_energy_at_25_C_kJ_per_mol": {"ωB97M-V": 24.6, "PBE0-D3(BJ)": 20.1, "r²SCAN-D4": 10.6, "LC-ωPBE-D3(BJ)": 23.9, "ωB97M-V in C-PCM": 29.9}, "energy_without_thermal_terms_by_ωB97M-V_kJ_per_mol": -53.7, "centre": "Si2", "centre's_charge": 1.85, "centre's_neighbours": [{"atoms": "Si2–N5", "group": "NH₃, which leaves", "length_ang": 1.866, "bond_order": 0.51, "charge": -0.79, "hydrogen_bonds_accepted": 0}, {"atoms": "Si2–N1", "group": "NH₂", "length_ang": 1.715, "bond_order": 0.8, "charge": -1.03, "hydrogen_bonds_accepted": 1, "angle_from_the_leaving_atom": 98}, {"atoms": "Si2–O3", "group": "OH", "length_ang": 1.618, "bond_order": 0.81, "charge": -0.95, "hydrogen_bonds_accepted": 0, "angle_from_the_leaving_atom": 100}, {"atoms": "Si2–O4", "group": "OH", "length_ang": 1.629, "bond_order": 0.8, "charge": -0.92, "hydrogen_bonds_accepted": 0, "angle_from_the_leaving_atom": 96}, {"atoms": "Si2–F6", "group": "F", "length_ang": 2.47, "bond_order": 0.14, "charge": -0.69, "hydrogen_bonds_accepted": 2, "angle_from_the_leaving_atom": 174}]}, {"point": "intermediate 1", "what": "an adduct", "molecules": "SiH₇N₂O₂F + F⁻ + NH₄⁺ + 3 H₂O", "free_energy_at_25_C_kJ_per_mol": {"ωB97M-V": -35.6, "PBE0-D3(BJ)": -36.0, "r²SCAN-D4": -43.9, "LC-ωPBE-D3(BJ)": -35.7, "ωB97M-V in C-PCM": -27.3}, "energy_without_thermal_terms_by_ωB97M-V_kJ_per_mol": -118.4, "note": "It's the same molecule as intermediate 2, but for its conformer and any protons away from the centre, with a like group named as the one that leaves. So no saddle need be crossed between them.", "centre": "Si2", "centre's_charge": 1.85, "centre's_neighbours": [{"atoms": "Si2–N5", "group": "NH₃, which leaves", "length_ang": 1.977, "bond_order": 0.42, "charge": -0.77, "hydrogen_bonds_accepted": 0}, {"atoms": "Si2–N1", "group": "NH₂", "length_ang": 1.737, "bond_order": 0.76, "charge": -1.03, "hydrogen_bonds_accepted": 1, "angle_from_the_leaving_atom": 90}, {"atoms": "Si2–O3", "group": "OH", "length_ang": 1.668, "bond_order": 0.7, "charge": -0.91, "hydrogen_bonds_accepted": 1, "angle_from_the_leaving_atom": 87}, {"atoms": "Si2–O4", "group": "OH", "length_ang": 1.674, "bond_order": 0.71, "charge": -0.92, "hydrogen_bonds_accepted": 0, "angle_from_the_leaving_atom": 86}, {"atoms": "Si2–F6", "group": "F", "length_ang": 1.725, "bond_order": 0.48, "charge": -0.62, "hydrogen_bonds_accepted": 1, "angle_from_the_leaving_atom": 178}]}, {"point": "saddle 2", "what": "Between the two ends of its descents, Si2–N5 breaks.", "unstable_mode_per_cm": "96i", "that_mode_mostly_changes": ["Si2–N5"], "free_energy_at_25_C_kJ_per_mol": {"ωB97M-V": -19.8, "PBE0-D3(BJ)": -19.0, "LC-ωPBE-D3(BJ)": -13.0, "ωB97M-V in C-PCM": -18.7}, "energy_without_thermal_terms_by_ωB97M-V_kJ_per_mol": -87.6, "centre": "Si2", "centre's_charge": 1.94, "centre's_neighbours": [{"atoms": "Si2–N5", "group": "NH₃, which leaves", "length_ang": 2.887, "bond_order": 0.08, "charge": -0.86, "hydrogen_bonds_accepted": 0}, {"atoms": "Si2–N1", "group": "NH₂", "length_ang": 1.719, "bond_order": 0.77, "charge": -1.03, "hydrogen_bonds_accepted": 1, "angle_from_the_leaving_atom": 79}, {"atoms": "Si2–O3", "group": "OH", "length_ang": 1.624, "bond_order": 0.78, "charge": -0.93, "hydrogen_bonds_accepted": 1, "angle_from_the_leaving_atom": 77}, {"atoms": "Si2–O4", "group": "OH", "length_ang": 1.642, "bond_order": 0.74, "charge": -0.92, "hydrogen_bonds_accepted": 0, "angle_from_the_leaving_atom": 76}, {"atoms": "Si2–F6", "group": "F", "length_ang": 1.628, "bond_order": 0.6, "charge": -0.6, "hydrogen_bonds_accepted": 0, "angle_from_the_leaving_atom": 177}]}, {"point": "the products' complex", "molecules": "SiH₃NO₂F⁻ + 2 NH₄⁺ + F⁻ + 3 H₂O", "free_energy_at_25_C_kJ_per_mol": {"ωB97M-V": -39.1, "PBE0-D3(BJ)": -48.5, "r²SCAN-D4": -56.9, "LC-ωPBE-D3(BJ)": -40.0, "ωB97M-V in C-PCM": -29.7}, "energy_without_thermal_terms_by_ωB97M-V_kJ_per_mol": -114.7, "centre": "Si2", "centre's_charge": 1.89, "centre's_neighbours": [{"atoms": "Si2–N5", "group": "NH₄, which leaves", "length_ang": 3.594, "bond_order": 0, "charge": -0.63, "hydrogen_bonds_accepted": 0}, {"atoms": "Si2–N1", "group": "NH₂", "length_ang": 1.732, "bond_order": 0.73, "charge": -1.03, "hydrogen_bonds_accepted": 1}, {"atoms": "Si2–O3", "group": "O", "length_ang": 1.584, "bond_order": 0.97, "charge": -1.1, "hydrogen_bonds_accepted": 2}, {"atoms": "Si2–O4", "group": "OH", "length_ang": 1.64, "bond_order": 0.75, "charge": -0.96, "hydrogen_bonds_accepted": 0}, {"atoms": "Si2–F6", "group": "F", "length_ang": 1.64, "bond_order": 0.58, "charge": -0.61, "hydrogen_bonds_accepted": 0}]}], "barrier": {"at_25_C_kJ_per_mol": {"ωB97M-V": 24.6, "PBE0-D3(BJ)": 27.5, "r²SCAN-D4": 22.4, "LC-ωPBE-D3(BJ)": 23.9, "ωB97M-V in C-PCM": 29.9}, "range_over_the_methods_kJ_per_mol": 7.5, "that_range_as_percent_of_ωB97M-V's_barrier": 31, "by_ωB97M-V_it_runs": "from the separate reactants to saddle 1", "its_parts_by_ωB97M-V_kJ_per_mol": {"energy_in_a_vacuum": -39.9, "the_continuum": -13.8, "zero_point_energy": 23.2, "thermal_enthalpy": -5.4, "minus_T_times_entropy": 60.5}, "the_same_rise_by_the_structures'_B3LYP-D4_kJ_per_mol": 17.8}, "rates": [{"celsius": 25, "barrier_by_ωB97M-V_kJ_per_mol": 24.6, "log10_of_the_rate_per_second_with_1_mol_per_L_of_etchant_with_its_parts_together": {"ωB97M-V": 8.5, "PBE0-D3(BJ)": 8.0, "r²SCAN-D4": 8.9, "LC-ωPBE-D3(BJ)": 8.6, "ωB97M-V in C-PCM": 7.6}}, {"celsius": 80, "barrier_by_ωB97M-V_kJ_per_mol": 36.1, "log10_of_the_rate_per_second_with_1_mol_per_L_of_etchant_with_its_parts_together": {"ωB97M-V": 7.5, "PBE0-D3(BJ)": 8.2, "r²SCAN-D4": 9.5, "LC-ωPBE-D3(BJ)": 7.6, "ωB97M-V in C-PCM": 6.8}}], "another_path": {"mechanism": "associative: the centre takes a new group, and the bond breaks afterwards", "points": ["the reactants' complex", {"point": "saddle 3", "what": "Between the two ends of its descents, Si2–F6 forms.", "unstable_mode_per_cm": "101i", "that_mode_mostly_changes": ["Si2–F6"], "free_energy_at_25_C_kJ_per_mol": {"ωB97M-V": 24.7, "PBE0-D3(BJ)": 25.2, "r²SCAN-D4": 15.3, "LC-ωPBE-D3(BJ)": 25.1, "ωB97M-V in C-PCM": 29.5}, "energy_without_thermal_terms_by_ωB97M-V_kJ_per_mol": -45.3, "centre": "Si2", "centre's_charge": 1.85, "centre's_neighbours": [{"atoms": "Si2–N5", "group": "NH₂, which leaves", "length_ang": 1.689, "bond_order": 0.87, "charge": -1.05, "hydrogen_bonds_accepted": 0}, {"atoms": "Si2–N1", "group": "NH₃", "length_ang": 1.854, "bond_order": 0.53, "charge": -0.79, "hydrogen_bonds_accepted": 0, "angle_from_the_leaving_atom": 102}, {"atoms": "Si2–O3", "group": "OH", "length_ang": 1.62, "bond_order": 0.8, "charge": -0.94, "hydrogen_bonds_accepted": 0, "angle_from_the_leaving_atom": 113}, {"atoms": "Si2–O4", "group": "OH", "length_ang": 1.646, "bond_order": 0.75, "charge": -0.92, "hydrogen_bonds_accepted": 0, "angle_from_the_leaving_atom": 122}, {"atoms": "Si2–F6", "group": "F", "length_ang": 2.527, "bond_order": 0.12, "charge": -0.7, "hydrogen_bonds_accepted": 2, "angle_from_the_leaving_atom": 83}]}, {"point": "intermediate 2", "what": "an adduct", "molecules": "SiH₇N₂O₂F + F⁻ + NH₄⁺ + 3 H₂O", "energy_without_thermal_terms_by_ωB97M-V_kJ_per_mol": -109.2, "note": "It's the same molecule as intermediate 1, but for its conformer and any protons away from the centre, with a like group named as the one that leaves. So no saddle need be crossed between them.", "centre": "Si2", "centre's_charge": 1.86, "centre's_neighbours": [{"atoms": "Si2–N5", "group": "NH₂, which leaves", "length_ang": 1.745, "bond_order": 0.74, "charge": -1.03, "hydrogen_bonds_accepted": 1}, {"atoms": "Si2–N1", "group": "NH₃", "length_ang": 1.987, "bond_order": 0.41, "charge": -0.78, "hydrogen_bonds_accepted": 0, "angle_from_the_leaving_atom": 88}, {"atoms": "Si2–O3", "group": "OH", "length_ang": 1.679, "bond_order": 0.7, "charge": -0.92, "hydrogen_bonds_accepted": 0, "angle_from_the_leaving_atom": 123}, {"atoms": "Si2–O4", "group": "OH", "length_ang": 1.666, "bond_order": 0.71, "charge": -0.91, "hydrogen_bonds_accepted": 1, "angle_from_the_leaving_atom": 118}, {"atoms": "Si2–F6", "group": "F", "length_ang": 1.711, "bond_order": 0.5, "charge": -0.65, "hydrogen_bonds_accepted": 0, "angle_from_the_leaving_atom": 91}]}, "intermediate 1", "saddle 2", "the products' complex"], "barrier_at_25_C_kJ_per_mol": {"ωB97M-V": 24.7, "PBE0-D3(BJ)": 32.6, "r²SCAN-D4": 27.1, "LC-ωPBE-D3(BJ)": 25.1, "ωB97M-V in C-PCM": 29.5}}, "net_reaction": {"about": "That bond's reaction with the neutral reagent, between separate molecules in the continuum with no explicit water, each at 1 mol/L but for water, which is pure. Against eight measured equilibria, ωB97M-V's net reactions are 28 kJ/mol (109%) too favourable for the four in which HF replaces a borate's OH, and 6 (47%) off on average for the rest. Against the NBS tables (Wagman et al., J. Phys. Chem. Ref. Data 11, Suppl. 2, 1982), ωB97M-V in SMD hydrates a lone HF 14 kJ/mol (43%) too weakly, and a water 4 kJ/mol (16%) too strongly, which by itself makes the side with HF too high.", "smiles": "F + N[Si](N)(O)O >> N + N[Si](O)(O)F", "free_energy_at_25_C_kJ_per_mol": {"ωB97M-V": -86.0, "PBE0-D3(BJ)": -82.2, "r²SCAN-D4": -90.5, "LC-ωPBE-D3(BJ)": -82.2, "CCSD(T)": -85.8, "ωB97M-V in C-PCM": -88.7}, "energy_without_thermal_terms_by_ωB97M-V_kJ_per_mol": -83.3}, "other_saddles_or_held_points": {"about": "These are the structures' own B3LYP-D4 energies, with no thermal terms, above the reactants' complex. None is on the paths above.", "list": [{"between": ["an adduct", "an adduct"], "is_a_saddle": true, "energy_kJ_per_mol": -3.6, "changing_bonds_ang": ["O–H 1.21", "N–H 1.28"]}, {"between": ["the products' complex", "an adduct"], "is_a_saddle": true, "energy_kJ_per_mol": 13.7, "changing_bonds_ang": ["Si–N 2.94"]}, {"between": ["intermediate 2", "an adduct"], "is_a_saddle": true, "energy_kJ_per_mol": 14.8, "changing_bonds_ang": ["N–H 1.25", "N–H 1.36"]}]}, "starts_in_the_search": 9398, "series": ["Si–NH₂, with NH₂ or OH on the centre, in which what changes is the number of OH groups on the centre", "Si(NH₂)(OH)₂–NH₂ with each etchant"], "structures_ang": {"the separate cluster": ["N -1.105 -0.636 -1.033", "Si 0.102 0.155 -0.137", "N -0.211 -0.137 1.510", "O 1.692 -0.255 -0.388", "O 0.032 1.710 -0.703", "H -1.386 -1.586 -0.805", "H -1.252 -0.430 -2.019", "H -1.145 -0.020 1.897", "H 0.505 0.013 2.217", "H 1.991 -1.107 -0.038", "H 0.778 2.294 -0.502"], "the reactants' complex": ["N -3.384 0.349 0.347", "Si -1.783 0.273 -0.172", "O -0.830 1.317 0.604", "O -1.749 0.383 -1.785", "N -1.057 -1.380 0.199", "F 0.832 0.725 2.342", "F 0.526 0.301 -2.867", "N 1.465 2.096 -1.139", "O 2.729 0.202 0.580", "O 1.421 -1.496 -1.230", "O -0.327 -1.507 2.962", "H -3.621 0.526 1.320", "H -4.141 -0.106 -0.157", "H -0.152 1.070 1.336", "H -0.858 0.336 -2.267", "H -0.868 -1.524 1.219", "H -1.675 -2.144 -0.101", "H 1.143 -0.871 -1.958", "H 0.636 2.349 -0.584", "H 2.096 1.536 -0.522", "H 1.150 1.475 -1.932", "H 1.937 2.935 -1.485", "H 2.048 0.350 1.287", "H 2.353 -0.503 0.009", "H -0.145 -1.524 -0.293", "H 1.726 -2.306 -1.664", "H 0.193 -0.667 2.822", "H 0.334 -2.195 3.129"], "saddle 1": ["N -1.402 -0.393 -0.336", "Si -0.513 1.039 -0.021", "O 1.101 0.934 0.041", "O -1.115 2.279 0.847", "N -0.736 1.844 -1.689", "F -0.435 -0.126 2.156", "F 2.368 -1.225 -0.349", "N 1.143 -2.182 1.799", "O 0.406 -1.998 -1.921", "O -1.197 1.851 3.547", "O 0.302 0.088 -3.690", "H -2.205 -0.315 -0.961", "H -1.651 -0.943 0.484", "H 1.756 -2.376 2.596", "H -1.154 2.223 1.834", "H -0.352 1.251 -2.461", "H -0.246 2.745 -1.736", "H 1.604 0.073 -0.126", "H 0.482 -1.380 2.025", "H 0.606 -3.028 1.584", "H -1.718 2.041 -1.917", "H 1.715 -1.898 0.956", "H -0.297 -1.564 -1.379", "H 1.225 -1.797 -1.398", "H -0.453 2.253 4.019", "H -0.846 0.990 3.174", "H 1.200 0.332 -3.960", "H 0.412 -0.717 -3.118"], "intermediate 1": ["N 0.189 1.473 1.198", "Si 0.927 -0.092 1.346", "O 0.945 -1.084 0.004", "O 1.814 -0.578 2.679", "N 2.627 0.658 0.671", "F -0.530 -0.775 1.968", "F -2.793 -0.496 -1.413", "N -0.897 1.327 -1.561", "O -1.229 -2.459 -0.810", "O -3.155 -0.128 1.181", "O 1.465 -0.110 -2.505", "H 0.763 2.314 1.185", "H -0.657 1.644 1.738", "H 0.128 -1.618 -0.181", "H 1.295 -1.047 3.348", "H 3.042 1.342 1.312", "H 3.325 -0.081 0.544", "H -1.696 0.627 -1.543", "H -1.206 2.212 -1.973", "H -0.555 1.485 -0.583", "H -0.112 0.933 -2.110", "H 2.527 1.121 -0.238", "H -1.874 -1.733 -1.057", "H -1.681 -2.977 -0.127", "H -2.264 -0.349 1.510", "H -3.078 -0.250 0.201", "H 1.322 -0.810 -3.159", "H 1.357 -0.551 -1.627"], "saddle 2": ["N 0.910 1.974 -0.697", "Si 0.808 1.497 0.951", "O 0.464 -0.073 1.182", "O 1.947 2.070 1.984", "N 3.223 0.150 0.120", "F -0.506 2.315 1.455", "F -1.877 -0.853 1.626", "N -2.916 0.375 -0.474", "O -1.773 -3.120 0.323", "O -0.715 0.189 -2.215", "O 0.472 -1.990 -0.898", "H 1.813 1.848 -1.152", "H 0.571 2.918 -0.893", "H -0.492 -0.357 1.396", "H 2.830 1.716 1.791", "H 4.078 0.583 -0.240", "H 3.519 -0.529 0.825", "H 2.832 -0.398 -0.650", "H -3.132 1.357 -0.278", "H -3.761 -0.086 -0.825", "H -2.153 0.320 -1.196", "H -2.577 -0.104 0.408", "H -1.846 -2.307 0.893", "H -1.581 -3.846 0.935", "H -0.158 0.862 -1.744", "H -0.337 -0.664 -1.897", "H 0.644 -1.339 -0.185", "H -0.286 -2.509 -0.541"], "the products' complex": ["N 2.493 -1.586 -0.255", "Si 1.808 -0.344 0.740", "O 1.424 0.946 -0.094", "O 0.602 -1.013 1.628", "N -0.868 0.586 -1.471", "F 2.910 0.032 1.894", "F -1.813 -0.702 0.706", "N 0.129 2.915 1.183", "O 0.651 -2.507 -2.155", "O -1.774 -2.915 -0.816", "O -2.253 1.574 1.906", "H 2.744 -2.454 0.222", "H 1.304 -2.148 -1.490", "H 0.095 0.782 -1.056", "H 0.614 -1.839 -2.856", "H -1.340 1.460 -1.719", "H -0.791 -0.005 -2.303", "H 3.287 -1.301 -0.831", "H -0.035 3.714 0.563", "H 0.702 2.161 0.673", "H -0.789 2.500 1.470", "H -0.331 -0.918 1.288", "H -1.402 0.083 -0.723", "H 0.634 3.241 2.013", "H -0.934 -2.772 -1.306", "H -1.840 -2.130 -0.224", "H -3.076 1.947 1.557", "H -2.150 0.692 1.455"], "saddle 3": ["N -1.987 2.069 -1.076", "Si -1.027 1.104 0.184", "O -0.784 -0.301 -0.587", "O 0.253 2.137 0.218", "N -2.126 0.988 1.461", "F 0.600 0.184 1.884", "F 1.146 -0.240 -2.207", "N 2.341 -0.891 0.135", "O 1.452 -3.561 0.778", "O -0.106 1.829 -3.211", "O -0.295 -2.185 2.383", "H -2.891 1.642 -1.308", "H -2.174 3.042 -0.807", "H -0.036 -0.327 -1.268", "H 0.883 1.846 0.902", "H -2.861 1.683 1.576", "H 0.418 1.036 -2.907", "H -1.419 2.088 -1.957", "H 1.739 -0.408 0.851", "H 2.011 -0.627 -0.826", "H 3.324 -0.635 0.259", "H 2.221 -1.914 0.275", "H 0.793 -3.145 1.391", "H 1.992 -4.137 1.340", "H -0.472 1.575 -4.071", "H -1.818 0.617 2.356", "H -1.194 -2.221 2.023", "H 0.017 -1.250 2.207"], "intermediate 2": ["N -0.549 1.030 -1.336", "Si -1.270 0.961 0.514", "O -1.771 2.538 0.230", "O 0.255 0.724 1.140", "N -2.197 -0.442 0.047", "F -1.945 0.936 2.086", "F 2.444 0.639 -0.210", "N -0.176 -2.519 0.379", "O 1.881 2.834 -1.460", "O 1.589 -1.404 -1.508", "O 0.768 -1.324 2.841", "H -1.290 1.222 -2.017", "H -0.097 0.156 -1.626", "H -2.245 2.932 0.977", "H 1.078 0.708 0.572", "H -2.457 -0.578 -0.928", "H -2.984 -0.687 0.645", "H 0.157 1.773 -1.455", "H -1.006 -1.883 0.250", "H 0.201 -2.348 1.332", "H -0.445 -3.501 0.269", "H 0.544 -2.251 -0.330", "H 2.289 2.821 -2.338", "H 2.202 2.004 -1.009", "H 2.013 -0.631 -1.031", "H 2.310 -1.878 -1.947", "H 0.553 -0.503 2.328", "H 0.149 -1.327 3.586"]}, "run_times": ["search by a learned potential (OrbMol-v2) plus a model of solvation (28 atoms): 762 s on 32 vCPUs (AMD EPYC).", "convergence of saddles, with the descents to their ends, by B3LYP-D4 in C-PCM water, in PySCF, 6 runs (28 atoms): 555 to 828 s each on 8 vCPUs (AMD EPYC, Intel Xeon).", "relaxation of the lowest candidates by B3LYP-D4 in C-PCM water, in PySCF, 5 runs (28 atoms): 200 to 485 s each on 8 vCPUs (AMD EPYC).", "vibrations by B3LYP-D4 in C-PCM water, in PySCF, 8 runs (17 to 28 atoms): 161 to 1,506 s each on 16 vCPUs (AMD EPYC, Intel Xeon).", "def2-TZVPD single points in PySCF, in four functionals in SMD water, and in ωB97M-V also in C-PCM and a vacuum, 14 runs (2 to 28 atoms): 11 to 1,320 s each on 4 vCPUs (AMD EPYC).", "search by a learned potential (OrbMol-v2) plus a model of solvation, 2 runs (11 to 17 atoms): 59 to 483 s each on 16 vCPUs (AMD EPYC, Intel Xeon).", "relaxation of the lowest candidates by B3LYP-D4 in C-PCM water, in PySCF, 5 runs (2 to 17 atoms): 12 to 150 s each on 4 vCPUs (AMD EPYC, Intel Xeon).", "vibrations by B3LYP-D4 in C-PCM water, in PySCF, 4 runs (2 to 11 atoms): 7 to 155 s each on 4 vCPUs (AMD EPYC).", "search by a learned potential (OrbMol-v2) plus a model of solvation, 3 runs (2 to 9 atoms): 11 to 216 s each on 4 vCPUs (AMD EPYC)."]}